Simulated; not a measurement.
{"reaction": "[MoO(OH)₃(H₂O)] + H₂O + H⁺ + e⁻ ⇌ [Mo(OH)₄(H₂O)₂]", "what": "Reduction of Mo(V) with only water's ligands, at a net charge of 0, to Mo(IV), with a proton for each electron", "about": "An equilibrium in water at 25 °C and infinite dilution, of the sort that decides what wet etches, cleans and polishes dissolve and keep in solution. A complex here has one central atom, and is given in its lowest form found, with whatever number of bound waters that has. Ions and ligands are crossed to fill series, so many of these species would really precipitate, polymerise or react further, or form too slowly to be seen, and none of that is considered.", "series": ["Reduction of M(V) with only water's ligands, at a net charge of 0, to M(IV), with a proton for each electron", "Reduction of Mo(V) with only water's ligands, at a net charge of q, to Mo(IV), with a proton for each electron"], "method": {"solvent": "There are two models of the water, both inside a continuum. The fuller one gives each solute 12 explicit outer waters, beyond any that are bound to its centre. The other has no outer waters. The continuum has no hydrogen bonds, and hydrates small or highly charged ions too weakly, so without outer waters a reaction that neutralises charge is often too favourable by many powers of ten.", "structures": "The learned potential OrbMol-v2, with a cheap continuum and corrections from DFT, searched the number of bound waters, the donors, the protons' places, the shape and the conformation. The lowest forms were then relaxed in B3LYP-D4 by PySCF, in C-PCM water with SMD's radii, with def2-SVP on H to F, def2-TZVP on heavier atoms (less the main groups' f functions), and diffuse functions on N, chalcogens and halogens. They were ranked by their free energy in ωB97M-V, the main method, less 8 kJ/mol for each bound water, which is our estimate of its gain from outer waters. The lowest was given outer waters, as were any close second and any likely form with one or two more bound waters, which may last only among outer ones. The lowest of those was then taken, by that method and the potential's vibrations, or by DFT's own where those were in doubt. It's used in every method. The model with no outer waters uses the form from which that cluster was begun, which needn't be its own lowest. Except under its clusters, a species is described below as it is with no outer waters.", "outer_waters": "The learned potential searched about 250 arrangements of the outer waters on that form, and B3LYP-D4 relaxed the whole of the likeliest cluster in which the solute keeps its protons and ligands. Its vibrations are from one-sided differences of DFT's forces, less the potential's estimate of their anharmonic error. A solute X has the chemical potential of X(H₂O)₁₂, less that of (H₂O)₁₂ at a twelfth of the liquid's concentration. One minimum so stands for the liquid's many arrangements. Bound waters may come off as it relaxes, which leaves more than 12 outer ones, and those further ones are subtracted at water's own chemical potential. The solute's conformation isn't searched again among the waters, so it may keep an inner hydrogen bond that they would really open. A free ligand, or an ion with only water's ligands, usually has the mean of two or three independent searches. Any CCSD(T) value with outer waters is ωB97M-V's, plus what CCSD(T) changes in the reaction without them, in which each proton is for this counted as H₃O⁺ less H₂O. There is none if a species has another form among the waters.", "free_energies": "All methods share the terms for nuclear motion: a rigid rotor with B3LYP-D4's unscaled harmonic vibrations, from differences of its forces, with Grimme's free-rotor entropy for modes under about 100 cm⁻¹. Small imaginary wavenumbers, which waters' nearly free turns often give, count as real. The terms include the spin's multiplicity and the symmetry number, which for a complex and its clusters is that of its donors on the nearest ideal polyhedron, halved if it's chiral and its ligand isn't. A linear complex has the whole molecule's, if that is larger. Other forms, conformers and orbital degeneracy aren't counted. Solutes are at 1 mol/L, and water is the pure liquid.", "stand_ins": "So it searched again, with a closed-shell element standing in for the centre, for the outer waters of [MoO(OH)₃(H₂O)], and for the outer waters of [Mo(OH)₄(H₂O)₂]. DFT relaxed both results with the real element, and the second was taken if it was clearly lower or a new form.", "energies": "Final energies are single points by PySCF, in the def2-TZVPD basis with density fitting, in SMD's continuum of water at 25 °C, with SMD18's radii for Br and I and at least 2 Å for each metal. Elements past Kr have def2's scalar-relativistic core potentials, and there is no other relativity, no spin–orbit coupling and no counterpoise correction. The second continuum is C-PCM, with 1.2 times the van der Waals radii (1.32 Å for H, and at least 2.4 Å for metals) and no surface tensions. The values in a vacuum are on the same structures. There most ions with two or more negative charges don't bind their last electrons, which only the basis holds in. ωB97M-V was repeated in def2-QZVPPD, as a check of the basis. Psi4 repeated ωB97M-V as a second code, with PCMSolver's IEF-PCM on the same spheres, in the median of five tilings. It began from PySCF's orbitals in a small basis, and took from PySCF SMD's surface tensions and any core potentials' integrals. Open shells are unrestricted. Several fillings of the centre's open shell were tried where its levels lie close.", "water": "With outer waters, a water molecule's chemical potential is the step from (H₂O)₁₂ to (H₂O)₁₃, by the means of about 16 searches of each. Without them, it's that of one molecule in the continuum, at 55.34 mol/L.", "electrons": "The electron is at the standard hydrogen electrode, with H₂ gas at 1 bar calculated in the same method.", "properties": "Charges, spins and Wiberg's bond orders are of ωB97M-V's orbitals in SMD, in intrinsic atomic orbitals that are built on the free atoms' Hartree–Fock orbitals. The frontier levels are that calculation's too, where the lowest empty one is often a diffuse state, and the dipole is about the centre of mass.", "tests": "Of 464 species that were searched again with twice the starts, 13 came out over 14 kJ/mol lower with outer waters, which is 2.5 powers of ten in a constant, and 13 as much higher. The largest fall was 25 kJ/mol. Of 925 searches of outer waters on ions that had several, 1 ended over 25 kJ/mol above their middle one, or the lower of two. Such a stray is left out, but wouldn't be noticed in a complex with a ligand, which nearly always has only one. In 189 reactions with no outer waters, ωB97M-V/def2-QZVPPD was 2.9 kJ/mol from the main method on average (4.2% of their free energies' mean size). In 189 reactions with no outer waters, ωB97M-V by Psi4 was 0.9 kJ/mol from the main method on average (1.3% of their free energies' mean size).", "runs": "The runs below include those on rival forms, whose warnings needn't apply to the forms that are used."}, "results": [{"model": "with 12 outer waters", "equation": "[MoO(OH)₃(H₂O)] + H₂O + H⁺ + e⁻ ⇌ [Mo(OH)₄(H₂O)₂]", "known_error": "Against 76 potentials that were measured, or follow from measured constants, ωB97M-V's values with 12 outer waters were 0.20 V off on average (34% of their mean size), with a mean error of +0.12. The other methods' average misses were: PBE0-D3(BJ) 0.19, r²SCAN-D4 0.31, CCSD(T) 0.08 (on 12). Between like-charged cases that differ only in the ion or the ligand, the 104 changes were off by 35% of their measured mean size, and 96% of the 83 of 0.2 V or more had the right sign. Within one oxidation state, the 46 changes were off by 14% of their measured mean size, and 100% of the 35 of 0.2 V or more had the right sign. The check of ωB97M-V, whose marks were 0.3 V, 50% and 85%, was passed. For the 4 with this case's charges, the mean error was +0.08. For the 47 with only water's ligands, the mean error was +0.14, with a standard deviation of 0.27. Too few have this ion to give an error for those.", "scatter": "Independent searches of one solute's outer waters scatter by about 6 kJ/mol, which here is a standard deviation of about 0.06 in the value.", "standard potential against the hydrogen electrode, in V": {"ωB97M-V": -0.16, "PBE0-D3(BJ)": -0.37, "r²SCAN-D4": -0.54}, "agreement": "The 3 methods agree in sign, and span 0.38, or 238% of ωB97M-V's value. They share the structures and the model of the water, whose errors aren't in that spread."}, {"model": "with no outer waters", "equation": "[MoO(OH)₃(H₂O)] + H₂O + H⁺ + e⁻ ⇌ [Mo(OH)₄(H₂O)₂]", "known_error": "Against 76 potentials that were measured, or follow from measured constants, ωB97M-V's values with no outer waters were 0.47 V off on average (83% of their mean size), with a mean error of +0.43. The other methods' average misses were: PBE0-D3(BJ) 0.36, r²SCAN-D4 0.27, LC-ωPBE-D3(BJ) 0.44, CCSD(T) 0.29 (on 12). Between like-charged cases that differ only in the ion or the ligand, the 104 changes were off by 29% of their measured mean size, and 99% of the 83 of 0.2 V or more had the right sign. Within one oxidation state, the 46 changes were off by 18% of their measured mean size, and 100% of the 35 of 0.2 V or more had the right sign. The check of ωB97M-V, whose marks were 0.3 V, 50% and 85%, was missed. For the 4 with this case's charges, the mean error was +0.25. For the 47 with only water's ligands, the mean error was +0.43, with a standard deviation of 0.37. Too few have this ion to give an error for those.", "standard potential against the hydrogen electrode, in V": {"ωB97M-V": -0.4, "PBE0-D3(BJ)": -0.55, "r²SCAN-D4": -0.76, "LC-ωPBE-D3(BJ)": -0.38}, "agreement": "The 4 methods agree in sign, and span 0.38, or 95% of ωB97M-V's value. They share the structures and the model of the water, whose errors aren't in that spread.", "in_another_continuum": {"ωB97M-V in C-PCM": -0.39}, "repeats": {"ωB97M-V": -0.401, "ωB97M-V/def2-QZVPPD": -0.443, "ωB97M-V by Psi4": -0.398}}], "change_per_unit_of_pH_V": -0.059, "free_energy's_parts_kJ_per_mol, with H₂ as the reductant": {"ωB97M-V energy in a vacuum": 38.6, "ωB97M-V SMD solvation": -52.1, "B3LYP-D4 nuclear motion, with spin and symmetry": 52.1, "total with no outer waters": 38.7, "ωB97M-V change to the model with outer waters": -22.9, "total with 12 outer waters": 15.7}, "species": [{"species": "[MoO(OH)₃(H₂O)]", "spin": "doublet", "spins_tried": ["doublet"], "ωB97M-V_⟨S²⟩": 0.755, "coordination_number": 5, "shape": "distorted trigonal bipyramidal", "opposite_each_other": ["H₂O and OH"], "bonds_to_the_centre": [{"donor": "O", "B3LYP-D4_lengths_Å": [1.694], "ωB97M-V_bond_orders": [1.79]}, {"donor": "OH", "B3LYP-D4_lengths_Å": [1.934, 1.94, 1.941], "ωB97M-V_bond_orders": [0.76, 0.72, 0.72]}, {"donor": "H₂O", "B3LYP-D4_lengths_Å": [2.186], "ωB97M-V_bond_orders": [0.29]}], "ωB97M-V_charges_e": {"Mo": 1.84, "OH, on average": -0.47, "O": -0.63, "H₂O": 0.2}, "ωB97M-V_spin_on_the_centre": 0.99, "most_positive_proton": {"on": "O", "ωB97M-V_charge_e": 0.447, "B3LYP-D4_bond_length_Å": 0.973}, "ωB97M-V_levels_eV": {"highest filled": -9.042, "lowest empty": 0.038}, "ωB97M-V_dipole_D": 5.9, "ωB97M-V_SMD_solvation_energy_kJ_per_mol": -112.2, "B3LYP-D4_zero_point_energy_kJ_per_mol": 178.0, "symmetry_number": 1, "searched": {"relaxations by the learned potential": 264, "constitutions ranked by DFT": 15, "forms that DFT began to relax": 6}, "other_forms": [{"form": "[MoO(OH)₃(H₂O)₂]", "spin": "doublet", "shape": "octahedral", "donors": {"O": 1, "OH": 3, "H₂O": 2}, "free_energy_above_it_with_no_outer_waters_kJ_per_mol": {"ωB97M-V": 12.3, "PBE0-D3(BJ)": 17.5, "r²SCAN-D4": 11.6, "LC-ωPBE-D3(BJ)": 15.5}}], "B3LYP-D4_harmonic_wavenumbers_cm⁻¹": "106 149 184 191 227 240 262 288 321 332 353 395 422 575 595 630 656 755 767 965 989 1573 3720 3752 3754 3760 3795", "B3LYP-D4_atoms_Å": "Mo 0.000 0.000 0.000; O -1.922 -0.132 0.171; O 0.123 -1.294 1.441; O -0.082 1.937 0.074; O 0.338 -0.626 -1.537; O 2.058 0.403 0.615; H -0.724 -1.668 1.739; H -2.445 0.586 -0.224; H -0.958 2.357 0.077; H 2.315 1.331 0.759; H 2.416 -0.110 1.361", "forms_compared_with_outer_waters": {"about": "Each is from its own search, and as DFT left it. Their free energies are by ωB97M-V and the learned potential's vibrations, and are unsure by about 10 kJ/mol. ", "forms": [{"form": "[MoO(OH)₃(H₂O)]", "spin": "doublet", "shape": "trigonal bipyramidal", "donors": {"OH": 3, "O": 1, "H₂O": 1}, "free_energy_kJ_per_mol": 0}, {"form": "[MoO(OH)₃(H₂O)₂]", "spin": "doublet", "shape": "octahedral", "donors": {"O": 1, "OH": 3, "H₂O": 2}, "free_energy_kJ_per_mol": 7}]}, "its_clusters_with_outer_waters": [{"hydrogen_bonds_given_to_the_outer_waters": 5, "hydrogen_bonds_taken_from_them": 6, "ωB97M-V_charge_on_them_e": 0.0, "B3LYP-D4_bonds_to_the_centre_Å": {"O": [1.686], "OH": [1.956, 1.964, 1.967], "H₂O": [2.107]}, "ωB97M-V_chemical_potential_less_that_with_no_outer_waters_kJ_per_mol": -11.5}, {"hydrogen_bonds_given_to_the_outer_waters": 5, "hydrogen_bonds_taken_from_them": 5, "ωB97M-V_charge_on_them_e": 0.06, "B3LYP-D4_bonds_to_the_centre_Å": {"O": [1.688], "OH": [1.952, 1.966, 1.971], "H₂O": [2.087]}, "ωB97M-V_chemical_potential_less_that_with_no_outer_waters_kJ_per_mol": -6.6}], "the_first_cluster's_B3LYP-D4_atoms_Å": "Mo 0.000 0.000 0.000; O -1.940 0.125 0.297; O 0.073 -0.985 1.689; O -0.040 1.904 -0.479; O 0.173 -1.000 -1.346; O 2.000 0.444 0.492; H -0.733 -1.462 2.017; H -2.374 0.890 -0.140; H -0.933 2.273 -0.672; H 2.330 1.388 0.661; H 2.415 -0.150 1.182; O 2.703 0.555 4.497; H 3.279 1.301 4.273; H 1.790 0.852 4.253; O -2.689 3.530 1.994; H -2.784 2.631 2.409; H -3.325 4.107 2.441; O 2.664 -1.266 2.427; H 1.687 -1.392 2.341; H 2.768 -0.669 3.210; O 0.124 3.301 1.957; H -0.813 3.573 2.063; H 0.129 2.845 1.085; O -2.675 2.665 -0.596; H -3.235 3.116 -1.245; H -2.813 3.116 0.272; O 0.155 1.078 3.615; H 0.198 1.885 3.044; H 0.187 0.331 2.975; O -3.396 -2.147 0.314; H -4.337 -1.924 0.375; H -2.926 -1.278 0.229; O 1.922 3.428 -1.560; H 1.153 2.882 -1.253; H 1.558 4.311 -1.726; O -2.045 -2.401 2.689; H -2.641 -2.394 1.900; H -2.476 -1.811 3.326; O -2.642 0.960 2.883; H -1.775 0.979 3.339; H -2.422 0.579 2.002; O 2.911 2.855 0.917; H 2.669 3.234 0.036; H 2.281 3.263 1.535; O 4.038 -3.649 2.675; H 3.530 -2.806 2.613; H 3.695 -4.084 3.470"}, {"species": "[Mo(OH)₄(H₂O)₂]", "spin": "triplet", "spins_tried": ["triplet", "singlet"], "ωB97M-V_⟨S²⟩": 2.008, "coordination_number": 6, "shape": "distorted octahedral", "opposite_each_other": ["H₂O and OH", "H₂O and OH", "OH and OH"], "bonds_to_the_centre": [{"donor": "OH", "B3LYP-D4_lengths_Å": [1.922, 1.964, 1.965, 2.004], "ωB97M-V_bond_orders": [0.83, 0.73, 0.72, 0.67]}, {"donor": "H₂O", "B3LYP-D4_lengths_Å": [2.243, 2.336], "ωB97M-V_bond_orders": [0.25, 0.21]}], "ωB97M-V_charges_e": {"Mo": 1.69, "OH, on average": -0.5, "H₂O, on average": 0.15}, "ωB97M-V_spin_on_the_centre": 1.86, "most_positive_proton": {"on": "O", "ωB97M-V_charge_e": 0.439, "B3LYP-D4_bond_length_Å": 0.972}, "ωB97M-V_levels_eV": {"highest filled": -8.142, "lowest empty": 0.595}, "ωB97M-V_dipole_D": 12.81, "ωB97M-V_SMD_solvation_energy_kJ_per_mol": -195.0, "B3LYP-D4_zero_point_energy_kJ_per_mol": 265.1, "symmetry_number": 2, "searched": {"relaxations by the learned potential": 660, "constitutions ranked by DFT": 36, "forms that DFT began to relax": 19}, "other_forms": [{"form": "[Mo(OH)₄(H₂O)]", "spin": "triplet", "shape": "trigonal bipyramidal", "donors": {"OH": 4, "H₂O": 1}, "free_energy_above_it_with_no_outer_waters_kJ_per_mol": {"ωB97M-V": -6.7, "PBE0-D3(BJ)": -12.8, "r²SCAN-D4": -6.5, "LC-ωPBE-D3(BJ)": -9.7}}, {"form": "[MoO(OH)₂(H₂O)₂]", "spin": "singlet", "shape": "square pyramidal", "donors": {"H₂O": 2, "OH": 2, "O": 1}, "free_energy_above_it_with_no_outer_waters_kJ_per_mol": {"ωB97M-V": 14.5, "PBE0-D3(BJ)": 26.6, "r²SCAN-D4": 43.4, "LC-ωPBE-D3(BJ)": 31.9}}], "B3LYP-D4_harmonic_wavenumbers_cm⁻¹": "84 103 124 136 146 159 176 191 204 210 216 238 263 330 341 373 395 407 442 530 537 568 575 619 632 744 752 762 769 1553 1581 3735 3739 3747 3761 3764 3782 3807 3830", "B3LYP-D4_atoms_Å": "Mo 0.000 0.000 0.000; O -1.869 -0.022 -0.608; O -0.558 0.241 1.910; O -0.421 2.254 -0.448; O 1.720 0.852 0.416; O 0.388 -1.871 0.209; O 0.640 -0.249 -2.135; H -1.994 -0.135 -1.564; H -1.461 -0.064 2.089; H -1.096 2.422 -1.125; H 0.358 2.774 -0.704; H 2.335 0.946 -0.329; H 0.221 -2.227 1.099; H 0.783 0.571 -2.636; H 1.438 -0.786 -2.278", "forms_compared_with_outer_waters": {"about": "Each is from its own search, and as DFT left it. Their free energies are by ωB97M-V and the learned potential's vibrations, and are unsure by about 10 kJ/mol. ", "forms": [{"form": "[Mo(OH)₄(H₂O)₂]", "spin": "triplet", "shape": "octahedral", "donors": {"OH": 4, "H₂O": 2}, "free_energy_kJ_per_mol": 0}, {"form": "[Mo(OH)₄(H₂O)]", "spin": "triplet", "shape": "trigonal bipyramidal", "donors": {"OH": 4, "H₂O": 1}, "free_energy_kJ_per_mol": 23}]}, "its_clusters_with_outer_waters": [{"hydrogen_bonds_given_to_the_outer_waters": 7, "hydrogen_bonds_taken_from_them": 7, "ωB97M-V_charge_on_them_e": -0.03, "B3LYP-D4_bonds_to_the_centre_Å": {"OH": [1.901, 1.989, 1.991, 2.037], "H₂O": [2.216, 2.295]}, "ωB97M-V_chemical_potential_less_that_with_no_outer_waters_kJ_per_mol": -21.1}, {"hydrogen_bonds_given_to_the_outer_waters": 7, "hydrogen_bonds_taken_from_them": 6, "ωB97M-V_charge_on_them_e": 0.01, "B3LYP-D4_bonds_to_the_centre_Å": {"OH": [1.936, 1.955, 1.976, 2.065], "H₂O": [2.17, 2.289]}, "ωB97M-V_chemical_potential_less_that_with_no_outer_waters_kJ_per_mol": -24.9}], "the_first_cluster's_B3LYP-D4_atoms_Å": "Mo 0.000 0.000 0.000; O -1.735 -0.022 -0.974; O -0.554 -0.439 1.764; O -0.474 2.148 0.268; O 1.874 0.578 0.340; O 0.378 -1.979 -0.301; O 0.763 0.284 -2.146; H -1.897 -0.852 -1.471; H -1.042 0.245 2.295; H -1.147 2.458 -0.382; H 0.323 2.711 0.095; H 2.574 0.084 -0.128; H 0.379 -2.495 0.520; H 0.661 1.220 -2.484; H 1.734 0.095 -2.161; O -1.631 -2.672 -2.057; H -1.167 -2.436 -2.887; H -0.919 -2.580 -1.378; O -2.113 2.463 -1.918; H -2.144 1.485 -1.748; H -3.031 2.766 -1.976; O 0.435 2.811 -2.923; H 0.536 2.993 -3.887; H -0.524 2.872 -2.719; O 0.127 -1.676 -4.009; H 0.047 -1.360 -4.921; H 0.293 -0.878 -3.456; O 2.003 -2.941 -2.220; H 1.487 -2.703 -3.014; H 1.411 -2.648 -1.474; O 1.888 3.223 -0.547; H 2.118 2.294 -0.314; H 1.537 3.166 -1.462; O 3.323 -0.603 -1.850; H 3.013 -1.526 -2.046; H 4.059 -0.428 -2.455; O -0.156 3.370 3.268; H 0.652 2.849 3.034; H -0.236 4.030 2.562; O -3.631 1.002 0.784; H -2.994 0.599 0.146; H -3.995 1.767 0.314; O -2.101 1.386 3.094; H -2.663 1.444 2.289; H -1.504 2.170 3.091; O 2.073 1.844 2.737; H 2.065 1.378 1.862; H 2.879 2.381 2.730; O 0.743 3.307 -5.616; H 0.657 2.497 -6.144; H 1.626 3.644 -5.835"}], "run_times": ["a search by a learned potential (OrbMol-v2, with a cheap continuum), with single points by B3LYP-D4 in C-PCM water in PySCF, 4 runs (3 to 15 atoms): 18 to 249 s each on 8 vCPUs (AMD EPYC).", "relaxation of the likeliest forms by B3LYP-D4 in C-PCM water, in PySCF, 5 runs (14 to 15 atoms): 93 to 489 s each on 8 vCPUs (AMD EPYC, Intel Xeon).", "a search by a learned potential (OrbMol-v2, with a cheap continuum), with single points and forces by B3LYP-D4 in C-PCM water in PySCF, 4 runs (14 to 15 atoms): 194 to 299 s each on 8 vCPUs (AMD EPYC).", "relaxation of the likeliest forms by B3LYP-D4 in C-PCM water, in PySCF (3 atoms): 17 s on 4 vCPUs (AMD EPYC).", "vibrations by B3LYP-D4 in C-PCM water, in PySCF, 4 runs (2 to 12 atoms): 5 to 342 s each on 4 vCPUs (AMD EPYC, Intel Xeon).", "def2-TZVPD single points in PySCF, in four functionals in SMD water, and in ωB97M-V also in C-PCM and a vacuum, 14 runs (2 to 15 atoms): 5 to 427 s each on 4 vCPUs (AMD EPYC).", "vibrations by B3LYP-D4 in C-PCM water, in PySCF, 3 runs (12 to 15 atoms): 169 to 288 s each on 16 vCPUs (AMD EPYC, Intel Xeon).", "a search of outer waters by a learned potential (OrbMol-v2, with a cheap continuum), 8 runs (47 to 51 atoms): 441 to 1,144 s each on 32 vCPUs (AMD EPYC, Intel Xeon).", "relaxation with outer waters by B3LYP-D4 in C-PCM water, in PySCF, 16 runs (47 to 51 atoms): 707 to 2,470 s each on 16 vCPUs (AMD EPYC, Intel Xeon).", "a search of outer waters by a learned potential (OrbMol-v2, with a cheap continuum), with a closed-shell stand-in for the centre, 8 runs (47 to 51 atoms): 566 to 1,731 s each on 32 vCPUs (AMD EPYC, Intel Xeon).", "def2-TZVPD single points in PySCF, in three functionals in SMD water, 8 runs (47 to 51 atoms): 936 to 1,502 s each on 16 vCPUs (AMD EPYC, Intel Xeon).", "vibrations with outer waters by B3LYP-D4 in C-PCM water, in PySCF, 10 runs (47 to 51 atoms): 1,468 to 2,353 s each on 32 vCPUs (AMD EPYC, Intel Xeon).", "relaxation by B3LYP-D4 in C-PCM water, in PySCF (2 atoms): 17 s on 4 vCPUs (AMD EPYC).", "ωB97M-V/def2-QZVPPD single point in SMD water, in PySCF, 4 runs (2 to 15 atoms): 5 to 217 s each on 4 vCPUs (AMD EPYC)."]}